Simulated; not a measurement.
{"material": "amorphous Al₀.₆Y₀.₄O₁.₂₉N₀.₁₄ on GaN", "family": "amorphous insulators on GaN and silicon carbide", "design": {"channel": "GaN", "host": "Al", "guest": "Y", "share": 0.4, "nitrogen": 0.1}, "what": "one periodic stack of amorphous Al₀.₆Y₀.₄O₁.₂₉N₀.₁₄ and GaN(0001), with two interfaces", "formula": "Al30Ga120Y20H18N128O72", "method": "Quenched from the melt with the learned potential PET-MAD, and partly relaxed in r²SCAN with the channel's inner planes held. The barriers use this stack's line-up, HSE06 edges for the channel, and dielectric-dependent PBE0 edges for the vibrating glass. The channel is two mirrored halves, whose backs are capped with hydrogen and face each other across a gap.", "check_against_measurements": {"summary": "Barriers for holes were compared with 18 photoemission values from three groups, mostly of simple oxides on GaN. A change of insulator within one group's values was 0.63 eV off, against 1.03 eV for predicting no change, but among the metal oxides alone it was hardly better than predicting no change. Barriers for electrons failed the same check (1.6 eV off, no better than no change), and oxynitrides, the interface's own dipole and the other properties are unchecked.", "properties": {"barrier for holes": {"bar": "missed, with an error in a change of 0.63 eV, where 0.5 was allowed and predicting no change gives 1.03", "least_change_taken_as_resolved": "0.65 eV"}}, "failed": {"barrier for electrons": "an error in a change of 1.63 eV, against a bar of 0.50 and 1.60 for predicting no change"}}, "known_limit": "Against 12 measured cases on GaN and SiC, ten of this method's conduction edges were within about 0.8 eV, as often high as low. MgO's was about 3 eV too low, and that of an oxide of Al and Ti 1.5 eV too high. So a change in the barrier for electrons between insulators was no better than predicting none.", "caveats": ["By our own rule, a cell is partly crystallised if its cations' strongest Bragg peak is over half a perfect crystal's. Glassy ones have 0.15 to 0.4 of it, and some lie between.", "The hybrid's gaps of these glasses can miss those of real films by about 2 eV either way. Silica's is 9.9 eV against a measured 8.9 (Afanas'ev and Stesmans, 2000), and MgO's barriers on GaN are 2.3 eV for holes and 0.1 for electrons, against a measured 1.2 and 2.8 (Supardan and colleagues, 2019)."], "against_photoemission": "This very pair wasn't compared. In the check's Al₂O₃ on GaN, the insulator's conduction edge over the channel's valence edge is 0.13 eV above the median of 3 series of measurements (whose values span 0.8 eV), and the barrier for holes is within 0.1 eV of the median of 2 series of measurements (whose values span 0.8 eV). In the check's Al₀.₆₄Ti₀.₃₆O₁.₆₈ on GaN, the insulator's conduction edge over the channel's valence edge is 1.55 eV above one group's measured value, and the barrier for holes is 0.66 eV above one group's measured value. Nitrogen moves the valence edge, and this design may miss by another amount.", "quench_ps": 13.8, "partly_crystallised": false, "strongest_bragg_peak_of_the_cations": 0.189, "barriers_ev": {"electrons": 1.822, "holes": 0.741}, "r2scan_gap_at_one_k_point_ev": 2.238, "largest_force_left_ev_angstrom": 0.553, "structure_from_learned_potential": {"lattice_angstrom": [[9.567, 5.524, 0.0], [-9.567, 5.524, 0.0], [0.0, 0.0, 46.189]], "sites_fractional": [["Ga", 0.0024, 0.4938, 0.61], ["Ga", 0.1676, 0.8358, 0.6059], ["Ga", 0.0029, 0.9998, 0.6066], ["Ga", 0.1693, 0.3325, 0.6076], ["Ga", 0.3347, 0.6691, 0.6056], ["Ga", 0.3361, 0.1652, 0.6071], ["Ga", 0.5012, 0.4991, 0.6061], ["Ga", 0.6714, 0.8324, 0.6068], ["Ga", 0.5022, 0.0004, 0.6075], ["Ga", 0.6664, 0.3301, 0.6079], ["Ga", 0.8375, 0.6624, 0.6067], ["Ga", 0.8338, 0.1641, 0.6087], ["N", 0.1648, 0.6643, 0.5946], ["N", 0.337, 0.0, 0.5925], ["N", 0.1698, 0.1678, 0.5934], ["N", 0.3334, 0.5012, 0.5933], ["N", 0.504, 0.8349, 0.5936], ["N", 0.5023, 0.3339, 0.5933], ["N", 0.6694, 0.664, 0.5932], ["N", 0.8354, 0.9987, 0.5937], ["N", 0.6673, 0.1648, 0.5938], ["N", 0.8365, 0.4933, 0.5943], ["N", 0.0008, 0.8317, 0.5925], ["N", 0.0025, 0.3305, 0.5943], ["Ga", 0.1655, 0.6659, 0.5515], ["Ga", 0.3342, 0.0004, 0.5508], ["Ga", 0.1672, 0.1669, 0.5512], ["Ga", 0.333, 0.4996, 0.5509], ["Ga", 0.5011, 0.8343, 0.5511], ["Ga", 0.5007, 0.3332, 0.5511], ["Ga", 0.6672, 0.6663, 0.5511], ["Ga", 0.8338, 0.0002, 0.5514], ["Ga", 0.6668, 0.1664, 0.5516], ["Ga", 0.834, 0.4985, 0.5517], ["Ga", 0.9999, 0.8331, 0.5508], ["Ga", 0.0002, 0.333, 0.5519], ["N", 0.0, 0.5, 0.5374], ["N", 0.1667, 0.8333, 0.5374], ["N", 0.0, 0.0, 0.5374], ["N", 0.1667, 0.3333, 0.5374], ["N", 0.3333, 0.6667, 0.5374], ["N", 0.3333, 0.1667, 0.5374], ["N", 0.5, 0.5, 0.5374], ["N", 0.6667, 0.8333, 0.5374], ["N", 0.5, 0.0, 0.5374], ["N", 0.6667, 0.3333, 0.5374], ["N", 0.8333, 0.6667, 0.5374], ["N", 0.8333, 0.1667, 0.5374], ["Ga", 0.0, 0.5, 0.495], ["Ga", 0.1667, 0.8333, 0.495], ["Ga", 0.0, 0.0, 0.495], ["Ga", 0.1667, 0.3333, 0.495], ["Ga", 0.3333, 0.6667, 0.495], ["Ga", 0.3333, 0.1667, 0.495], ["Ga", 0.5, 0.5, 0.495], ["Ga", 0.6667, 0.8333, 0.495], ["Ga", 0.5, 0.0, 0.495], ["Ga", 0.6667, 0.3333, 0.495], ["Ga", 0.8333, 0.6667, 0.495], ["Ga", 0.8333, 0.1667, 0.495], ["N", 0.1667, 0.6667, 0.4811], ["N", 0.3333, 1.0, 0.4811], ["N", 0.1667, 0.1667, 0.4811], ["N", 0.3333, 0.5, 0.4811], ["N", 0.5, 0.8333, 0.4811], ["N", 0.5, 0.3333, 0.4811], ["N", 0.6667, 0.6667, 0.4811], ["N", 0.8333, 1.0, 0.4811], ["N", 0.6667, 0.1667, 0.4811], ["N", 0.8333, 0.5, 0.4811], ["N", 0.0, 0.8333, 0.4811], ["N", 1.0, 0.3333, 0.4811], ["Ga", 0.1667, 0.6667, 0.4388], ["Ga", 0.3333, 1.0, 0.4388], ["Ga", 0.1667, 0.1667, 0.4388], ["Ga", 0.3333, 0.5, 0.4388], ["Ga", 0.5, 0.8333, 0.4388], ["Ga", 0.5, 0.3333, 0.4388], ["Ga", 0.6667, 0.6667, 0.4388], ["Ga", 0.8333, 1.0, 0.4388], ["Ga", 0.6667, 0.1667, 0.4388], ["Ga", 0.8333, 0.5, 0.4388], ["Ga", 0.0, 0.8333, 0.4388], ["Ga", 1.0, 0.3333, 0.4388], ["N", 0.0, 0.5, 0.4249], ["N", 0.1667, 0.8333, 0.4249], ["N", 0.0, 0.0, 0.4249], ["N", 0.1667, 0.3333, 0.4249], ["N", 0.3333, 0.6667, 0.4249], ["N", 0.3333, 0.1667, 0.4249], ["N", 0.5, 0.5, 0.4249], ["N", 0.6667, 0.8333, 0.4249], ["N", 0.5, 0.0, 0.4249], ["N", 0.6667, 0.3333, 0.4249], ["N", 0.8333, 0.6667, 0.4249], ["N", 0.8333, 0.1667, 0.4249], ["Ga", 0.0, 0.5, 0.3825], ["Ga", 0.1667, 0.8333, 0.3825], ["Ga", 0.0, 0.0, 0.3825], ["Ga", 0.1667, 0.3333, 0.3825], ["Ga", 0.3333, 0.6667, 0.3825], ["Ga", 0.3333, 0.1667, 0.3825], ["Ga", 0.5, 0.5, 0.3825], ["Ga", 0.6667, 0.8333, 0.3825], ["Ga", 0.5, 0.0, 0.3825], ["Ga", 0.6667, 0.3333, 0.3825], ["Ga", 0.8333, 0.6667, 0.3825], ["Ga", 0.8333, 0.1667, 0.3825], ["N", 0.1667, 0.6667, 0.3687], ["N", 0.3333, 1.0, 0.3687], ["N", 0.1667, 0.1667, 0.3687], ["N", 0.3333, 0.5, 0.3687], ["N", 0.5, 0.8333, 0.3687], ["N", 0.5, 0.3333, 0.3687], ["N", 0.6667, 0.6667, 0.3687], ["N", 0.8333, 1.0, 0.3687], ["N", 0.6667, 0.1667, 0.3687], ["N", 0.8333, 0.5, 0.3687], ["N", 0.0, 0.8333, 0.3687], ["N", 1.0, 0.3333, 0.3687], ["H", 0.3333, 1.0, 0.3466], ["H", 0.1667, 0.1667, 0.3466], ["H", 0.3333, 0.5, 0.3466], ["H", 0.5, 0.8333, 0.3466], ["H", 0.6667, 0.6667, 0.3466], ["H", 0.6667, 0.1667, 0.3466], ["H", 0.8333, 0.5, 0.3466], ["H", 0.0, 0.8333, 0.3466], ["H", 1.0, 0.3333, 0.3466], ["Ga", 0.0023, 0.4994, 0.0004], ["Ga", 0.1724, 0.8402, 0.0019], ["Ga", 0.9969, 0.998, 0.0007], ["Ga", 0.1601, 0.331, 0.003], ["Ga", 0.3329, 0.6681, 0.0021], ["Ga", 0.3356, 0.1716, 0.997], ["Ga", 0.4961, 0.4977, 0.9991], ["Ga", 0.6687, 0.8365, 0.0076], ["Ga", 0.5008, 0.9999, 0.9993], ["Ga", 0.674, 0.3396, 0.9963], ["Ga", 0.8437, 0.669, 0.9984], ["Ga", 0.8307, 0.1683, 0.0007], ["N", 0.1674, 0.6694, 0.0144], ["N", 0.3387, 0.0082, 0.0137], ["N", 0.1665, 0.1651, 0.0132], ["N", 0.333, 0.4995, 0.0147], ["N", 0.5002, 0.8331, 0.0151], ["N", 0.504, 0.336, 0.0118], ["N", 0.6702, 0.6666, 0.0109], ["N", 0.833, 0.0033, 0.0155], ["N", 0.6643, 0.1698, 0.0132], ["N", 0.8352, 0.5024, 0.0136], ["N", 0.0012, 0.8333, 0.0146], ["N", 0.996, 0.332, 0.0159], ["Ga", 0.166, 0.6666, 0.0565], ["Ga", 0.3345, 0.0022, 0.0559], ["Ga", 0.1678, 0.1664, 0.0559], ["Ga", 0.3336, 0.4999, 0.0567], ["Ga", 0.4987, 0.8339, 0.0575], ["Ga", 0.501, 0.3327, 0.055], ["Ga", 0.6675, 0.6646, 0.0564], ["Ga", 0.8354, 0.0028, 0.0576], ["Ga", 0.6662, 0.1678, 0.0555], ["Ga", 0.8331, 0.4995, 0.0557], ["Ga", 1.0, 0.8329, 0.0564], ["Ga", 0.9992, 0.3334, 0.0571], ["N", 0.0, 0.5, 0.0701], ["N", 0.1667, 0.8333, 0.0701], ["N", 0.0, 0.0, 0.0701], ["N", 0.1667, 0.3333, 0.0701], ["N", 0.3333, 0.6667, 0.0701], ["N", 0.3333, 0.1667, 0.0701], ["N", 0.5, 0.5, 0.0701], ["N", 0.6667, 0.8333, 0.0701], ["N", 0.5, 0.0, 0.0701], ["N", 0.6667, 0.3333, 0.0701], ["N", 0.8333, 0.6667, 0.0701], ["N", 0.8333, 0.1667, 0.0701], ["Ga", 0.0, 0.5, 0.1125], ["Ga", 0.1667, 0.8333, 0.1125], ["Ga", 0.0, 0.0, 0.1125], ["Ga", 0.1667, 0.3333, 0.1125], ["Ga", 0.3333, 0.6667, 0.1125], ["Ga", 0.3333, 0.1667, 0.1125], ["Ga", 0.5, 0.5, 0.1125], ["Ga", 0.6667, 0.8333, 0.1125], ["Ga", 0.5, 0.0, 0.1125], ["Ga", 0.6667, 0.3333, 0.1125], ["Ga", 0.8333, 0.6667, 0.1125], ["Ga", 0.8333, 0.1667, 0.1125], ["N", 0.1667, 0.6667, 0.1263], ["N", 0.3333, 1.0, 0.1263], ["N", 0.1667, 0.1667, 0.1263], ["N", 0.3333, 0.5, 0.1263], ["N", 0.5, 0.8333, 0.1263], ["N", 0.5, 0.3333, 0.1263], ["N", 0.6667, 0.6667, 0.1263], ["N", 0.8333, 1.0, 0.1263], ["N", 0.6667, 0.1667, 0.1263], ["N", 0.8333, 0.5, 0.1263], ["N", 0.0, 0.8333, 0.1263], ["N", 1.0, 0.3333, 0.1263], ["Ga", 0.1667, 0.6667, 0.1687], ["Ga", 0.3333, 1.0, 0.1687], ["Ga", 0.1667, 0.1667, 0.1687], ["Ga", 0.3333, 0.5, 0.1687], ["Ga", 0.5, 0.8333, 0.1687], ["Ga", 0.5, 0.3333, 0.1687], ["Ga", 0.6667, 0.6667, 0.1687], ["Ga", 0.8333, 1.0, 0.1687], ["Ga", 0.6667, 0.1667, 0.1687], ["Ga", 0.8333, 0.5, 0.1687], ["Ga", 0.0, 0.8333, 0.1687], ["Ga", 1.0, 0.3333, 0.1687], ["N", 0.0, 0.5, 0.1825], ["N", 0.1667, 0.8333, 0.1825], ["N", 0.0, 0.0, 0.1825], ["N", 0.1667, 0.3333, 0.1825], ["N", 0.3333, 0.6667, 0.1825], ["N", 0.3333, 0.1667, 0.1825], ["N", 0.5, 0.5, 0.1825], ["N", 0.6667, 0.8333, 0.1825], ["N", 0.5, 0.0, 0.1825], ["N", 0.6667, 0.3333, 0.1825], ["N", 0.8333, 0.6667, 0.1825], ["N", 0.8333, 0.1667, 0.1825], ["Ga", 0.0, 0.5, 0.2249], ["Ga", 0.1667, 0.8333, 0.2249], ["Ga", 0.0, 0.0, 0.2249], ["Ga", 0.1667, 0.3333, 0.2249], ["Ga", 0.3333, 0.6667, 0.2249], ["Ga", 0.3333, 0.1667, 0.2249], ["Ga", 0.5, 0.5, 0.2249], ["Ga", 0.6667, 0.8333, 0.2249], ["Ga", 0.5, 0.0, 0.2249], ["Ga", 0.6667, 0.3333, 0.2249], ["Ga", 0.8333, 0.6667, 0.2249], ["Ga", 0.8333, 0.1667, 0.2249], ["N", 0.1667, 0.6667, 0.2388], ["N", 0.3333, 1.0, 0.2388], ["N", 0.1667, 0.1667, 0.2388], ["N", 0.3333, 0.5, 0.2388], ["N", 0.5, 0.8333, 0.2388], ["N", 0.5, 0.3333, 0.2388], ["N", 0.6667, 0.6667, 0.2388], ["N", 0.8333, 1.0, 0.2388], ["N", 0.6667, 0.1667, 0.2388], ["N", 0.8333, 0.5, 0.2388], ["N", 0.0, 0.8333, 0.2388], ["N", 1.0, 0.3333, 0.2388], ["H", 0.3333, 1.0, 0.2609], ["H", 0.1667, 0.1667, 0.2609], ["H", 0.3333, 0.5, 0.2609], ["H", 0.5, 0.8333, 0.2609], ["H", 0.6667, 0.6667, 0.2609], ["H", 0.6667, 0.1667, 0.2609], ["H", 0.8333, 0.5, 0.2609], ["H", 0.0, 0.8333, 0.2609], ["H", 1.0, 0.3333, 0.2609], ["O", 0.0652, 0.5362, 0.7768], ["Y", 0.3492, 0.6653, 0.7257], ["Al", 0.4969, 0.1653, 0.663], ["O", 0.3591, 0.7011, 0.6472], ["Al", 0.1001, 0.7635, 0.7112], ["Al", 0.3019, 0.5002, 0.9495], ["O", 0.3293, 0.7932, 0.7628], ["N", 0.3327, 0.4775, 0.8518], ["O", 0.7318, 0.6696, 0.7966], ["Al", 0.0328, 0.8001, 0.9409], ["Y", 0.661, 0.2178, 0.7439], ["O", 0.5159, 0.2025, 0.8291], ["O", 0.8684, 0.6612, 0.9565], ["O", 0.4836, 0.9992, 0.6498], ["O", 0.3859, 0.016, 0.9149], ["O", 0.0076, 0.1841, 0.9176], ["O", 0.7966, 0.3092, 0.7068], ["Y", 0.8026, 0.6298, 0.7504], ["O", 0.9445, 0.9478, 0.9639], ["Al", 0.8706, 0.4884, 0.9368], ["Al", 0.2705, 0.0738, 0.9275], ["O", 0.2816, 0.027, 0.7374], ["Al", 0.5616, 0.5429, 0.7072], ["Al", 0.0952, 0.3995, 0.6719], ["O", 0.501, 0.9714, 0.9608], ["O", 0.0589, 0.8741, 0.6915], ["N", 0.2843, 0.8127, 0.7005], ["Y", 0.1772, 0.2756, 0.8791], ["Y", 0.8382, 0.2428, 0.8767], ["O", 0.626, 0.4876, 0.8499], ["Y", 0.8439, 0.811, 0.6733], ["O", 0.4993, 0.9537, 0.8463], ["O", 0.5758, 0.5561, 0.7448], ["N", 0.2984, 0.4525, 0.9129], ["Al", 0.379, 0.5863, 0.8843], ["O", 0.3993, 0.2784, 0.7521], ["Al", 0.9128, 0.1538, 0.8191], ["O", 0.1488, 0.3552, 0.9637], ["O", 0.8315, 0.1694, 0.9614], ["O", 0.5574, 0.6966, 0.8939], ["Al", 0.3267, 0.8351, 0.6619], ["O", 0.8253, 0.1571, 0.6472], ["Y", 0.3661, 0.1662, 0.7946], ["Y", 0.2438, 0.5022, 0.8065], ["Al", 0.3936, 0.3507, 0.9256], ["O", 0.8171, 0.8675, 0.9124], ["O", 0.8413, 0.1654, 0.7499], ["Al", 0.332, 0.8108, 0.8523], ["O", 0.0787, 0.6949, 0.9194], ["O", 0.4685, 0.4999, 0.6465], ["N", 0.8859, 0.003, 0.7993], ["O", 0.5327, 0.0689, 0.7849], ["O", 0.9934, 0.476, 0.9615], ["O", 0.5789, 0.83, 0.7892], ["O", 0.4655, 0.4999, 0.9589], ["Y", 0.8988, 0.4225, 0.8086], ["Al", 0.167, 0.0029, 0.6636], ["O", 0.1855, 0.8667, 0.9625], ["Al", 0.5059, 0.9088, 0.7696], ["O", 0.5472, 0.9719, 0.7329], ["O", 0.1979, 0.864, 0.6457], ["O", 0.6351, 0.257, 0.885], ["O", 0.3091, 0.5025, 0.7602], ["Al", 0.4325, 0.4, 0.8383], ["Al", 0.8904, 0.0378, 0.7588], ["O", 0.4207, 0.4047, 0.8007], ["O", 0.0427, 0.7872, 0.7477], ["O", 0.8478, 0.6492, 0.6457], ["Al", 0.1187, 0.9694, 0.7554], ["Y", 0.7143, 0.8895, 0.8753], ["N", 0.3081, 0.2047, 0.8997], ["Y", 0.395, 0.1072, 0.8696], ["O", 0.2817, 0.2015, 0.84], ["Al", 0.0392, 0.1184, 0.7059], ["O", 0.6482, 0.3113, 0.6483], ["Al", 0.4944, 0.6663, 0.6584], ["O", 0.3151, 0.7121, 0.8845], ["Al", 0.7731, 0.6414, 0.8314], ["Al", 0.3345, 0.3236, 0.6634], ["O", 0.5089, 0.6628, 0.6959], ["Al", 0.96, 0.0116, 0.9285], ["Y", 0.8294, 0.4813, 0.6748], ["O", 0.9278, 0.6297, 0.8264], ["O", 0.2032, 0.1521, 0.6927], ["Y", 0.0377, 0.9739, 0.8315], ["O", 0.3385, 0.1991, 0.9566], ["O", 0.6581, 0.8015, 0.6469], ["O", 0.0374, 0.3199, 0.8078], ["O", 0.8217, 0.5528, 0.9011], ["N", 0.3388, 0.1668, 0.6481], ["O", 0.8672, 0.9869, 0.6991], ["O", 0.7388, 0.6032, 0.7006], ["Al", 0.9821, 0.3026, 0.9432], ["O", 0.4283, 0.3753, 0.6972], ["O", 0.0166, 0.9857, 0.6458], ["Y", 0.6778, 0.6521, 0.9267], ["O", 0.0586, 0.0865, 0.7435], ["O", 0.5608, 0.4439, 0.9108], ["O", 0.9709, 0.4428, 0.856], ["O", 0.0104, 0.4723, 0.6507], ["O", 0.3326, 0.6613, 0.962], ["O", 0.8361, 0.8007, 0.8502], ["Y", 0.7664, 0.1056, 0.6888], ["Al", 0.7335, 0.8257, 0.7878], ["N", 0.4903, 0.1531, 0.7027], ["O", 0.768, 0.1825, 0.8264], ["Y", 0.3129, 0.8052, 0.9311], ["O", 0.8877, 0.3513, 0.9176], ["N", 0.1589, 0.9703, 0.7939], ["O", 0.7019, 0.3596, 0.9563], ["O", 0.2478, 0.6906, 0.8245], ["O", 0.1916, 0.3455, 0.6493], ["O", 0.7732, 0.4159, 0.7673], ["O", 0.2144, 0.8777, 0.8583], ["Y", 0.997, 0.4099, 0.7336], ["Al", 0.3945, 0.9761, 0.7191], ["O", 0.1815, 0.5083, 0.702], ["Y", 0.1538, 0.7556, 0.7898], ["Al", 0.5849, 0.0938, 0.8219], ["Al", 0.4279, 0.4424, 0.7638], ["O", 0.697, 0.0474, 0.8988], ["O", 0.0071, 0.2561, 0.6972], ["Y", 0.0334, 0.6448, 0.8725], ["Y", 0.6372, 0.1455, 0.9322], ["Al", 0.6625, 0.4265, 0.8842], ["O", 0.089, 0.9577, 0.9205], ["Al", 0.3615, 0.2035, 0.7166], ["O", 0.8028, 0.8502, 0.7523], ["O", 0.9769, 0.5837, 0.7122], ["O", 0.9577, 0.1237, 0.8552]]}, "structure_after_r2scan": {"lattice_angstrom": [[9.567, 5.524, 0.0], [-9.567, 5.524, 0.0], [0.0, 0.0, 46.189]], "sites_fractional": [["Ga", 0.0001, 0.4898, 0.6101], ["Ga", 0.1657, 0.8326, 0.6056], ["Ga", 0.0, 0.9961, 0.6067], ["Ga", 0.1674, 0.3292, 0.6075], ["Ga", 0.3332, 0.6656, 0.6056], ["Ga", 0.3335, 0.1617, 0.6071], ["Ga", 0.4992, 0.4956, 0.6064], ["Ga", 0.6689, 0.8289, 0.6072], ["Ga", 0.5006, 0.9975, 0.6076], ["Ga", 0.6643, 0.3267, 0.608], ["Ga", 0.8352, 0.6586, 0.607], ["Ga", 0.8314, 0.1606, 0.6081], ["N", 0.1633, 0.6611, 0.5946], ["N", 0.3355, 0.9972, 0.5924], ["N", 0.1673, 0.1644, 0.5933], ["N", 0.332, 0.4983, 0.5932], ["N", 0.5024, 0.8323, 0.5936], ["N", 0.5003, 0.331, 0.5934], ["N", 0.6674, 0.6608, 0.5934], ["N", 0.8329, 0.9947, 0.5935], ["N", 0.665, 0.1619, 0.5935], ["N", 0.8349, 0.4901, 0.5943], ["N", 0.9986, 0.8281, 0.5926], ["N", 0.0009, 0.3274, 0.5941], ["Ga", 0.1652, 0.6653, 0.5516], ["Ga", 0.3342, 0.0003, 0.5508], ["Ga", 0.1668, 0.1666, 0.5513], ["Ga", 0.3329, 0.4994, 0.551], ["Ga", 0.501, 0.8343, 0.5512], ["Ga", 0.5004, 0.3331, 0.5513], ["Ga", 0.667, 0.666, 0.5513], ["Ga", 0.8334, 0.9996, 0.5514], ["Ga", 0.6663, 0.1661, 0.5515], ["Ga", 0.8337, 0.4982, 0.5519], ["Ga", 0.9995, 0.8327, 0.5509], ["Ga", 0.0001, 0.3328, 0.5518], ["N", 0.0, 0.5, 0.5374], ["N", 0.1667, 0.8333, 0.5374], ["N", 0.0, 0.0, 0.5374], ["N", 0.1667, 0.3333, 0.5374], ["N", 0.3333, 0.6667, 0.5374], ["N", 0.3333, 0.1667, 0.5374], ["N", 0.5, 0.5, 0.5374], ["N", 0.6667, 0.8333, 0.5374], ["N", 0.5, 0.0, 0.5374], ["N", 0.6667, 0.3333, 0.5374], ["N", 0.8333, 0.6667, 0.5374], ["N", 0.8333, 0.1667, 0.5374], ["Ga", 0.0, 0.5, 0.495], ["Ga", 0.1667, 0.8333, 0.495], ["Ga", 0.0, 0.0, 0.495], ["Ga", 0.1667, 0.3333, 0.495], ["Ga", 0.3333, 0.6667, 0.495], ["Ga", 0.3333, 0.1667, 0.495], ["Ga", 0.5, 0.5, 0.495], ["Ga", 0.6667, 0.8333, 0.495], ["Ga", 0.5, 0.0, 0.495], ["Ga", 0.6667, 0.3333, 0.495], ["Ga", 0.8333, 0.6667, 0.495], ["Ga", 0.8333, 0.1667, 0.495], ["N", 0.1667, 0.6667, 0.4811], ["N", 0.3333, 1.0, 0.4811], ["N", 0.1667, 0.1667, 0.4811], ["N", 0.3333, 0.5, 0.4811], ["N", 0.5, 0.8333, 0.4811], ["N", 0.5, 0.3333, 0.4811], ["N", 0.6667, 0.6667, 0.4811], ["N", 0.8333, 1.0, 0.4811], ["N", 0.6667, 0.1667, 0.4811], ["N", 0.8333, 0.5, 0.4811], ["N", 0.0, 0.8333, 0.4811], ["N", 1.0, 0.3333, 0.4811], ["Ga", 0.1667, 0.6667, 0.4388], ["Ga", 0.3333, 1.0, 0.4388], ["Ga", 0.1667, 0.1667, 0.4388], ["Ga", 0.3333, 0.5, 0.4388], ["Ga", 0.5, 0.8333, 0.4388], ["Ga", 0.5, 0.3333, 0.4388], ["Ga", 0.6667, 0.6667, 0.4388], ["Ga", 0.8333, 1.0, 0.4388], ["Ga", 0.6667, 0.1667, 0.4388], ["Ga", 0.8333, 0.5, 0.4388], ["Ga", 0.0, 0.8333, 0.4388], ["Ga", 1.0, 0.3333, 0.4388], ["N", 0.0, 0.5, 0.4249], ["N", 0.1667, 0.8333, 0.4249], ["N", 0.0, 0.0, 0.4249], ["N", 0.1667, 0.3333, 0.4249], ["N", 0.3333, 0.6667, 0.4249], ["N", 0.3333, 0.1667, 0.4249], ["N", 0.5, 0.5, 0.4249], ["N", 0.6667, 0.8333, 0.4249], ["N", 0.5, 0.0, 0.4249], ["N", 0.6667, 0.3333, 0.4249], ["N", 0.8333, 0.6667, 0.4249], ["N", 0.8333, 0.1667, 0.4249], ["Ga", 0.0, 0.5, 0.3825], ["Ga", 0.1667, 0.8333, 0.3825], ["Ga", 0.0, 0.0, 0.3825], ["Ga", 0.1667, 0.3333, 0.3825], ["Ga", 0.3333, 0.6667, 0.3825], ["Ga", 0.3333, 0.1667, 0.3825], ["Ga", 0.5, 0.5, 0.3825], ["Ga", 0.6667, 0.8333, 0.3825], ["Ga", 0.5, 0.0, 0.3825], ["Ga", 0.6667, 0.3333, 0.3825], ["Ga", 0.8333, 0.6667, 0.3825], ["Ga", 0.8333, 0.1667, 0.3825], ["N", 0.1667, 0.6667, 0.3687], ["N", 0.3333, 1.0, 0.3687], ["N", 0.1667, 0.1667, 0.3687], ["N", 0.3333, 0.5, 0.3687], ["N", 0.5, 0.8333, 0.3687], ["N", 0.5, 0.3333, 0.3687], ["N", 0.6667, 0.6667, 0.3687], ["N", 0.8333, 1.0, 0.3687], ["N", 0.6667, 0.1667, 0.3687], ["N", 0.8333, 0.5, 0.3687], ["N", 0.0, 0.8333, 0.3687], ["N", 1.0, 0.3333, 0.3687], ["H", 0.3333, 1.0, 0.3466], ["H", 0.1667, 0.1667, 0.3466], ["H", 0.3333, 0.5, 0.3466], ["H", 0.5, 0.8333, 0.3466], ["H", 0.6667, 0.6667, 0.3466], ["H", 0.6667, 0.1667, 0.3466], ["H", 0.8333, 0.5, 0.3466], ["H", 0.0, 0.8333, 0.3466], ["H", 1.0, 0.3333, 0.3466], ["Ga", 0.0038, 0.5021, 0.0002], ["Ga", 0.174, 0.839, 0.0032], ["Ga", 0.9853, 0.995, 0.0011], ["Ga", 0.1597, 0.3325, 0.0025], ["Ga", 0.3372, 0.671, 0.0013], ["Ga", 0.3358, 0.1732, 0.9974], ["Ga", 0.4965, 0.5004, 0.9983], ["Ga", 0.6876, 0.849, 0.0005], ["Ga", 0.5015, 0.9985, 0.9991], ["Ga", 0.6715, 0.3395, 0.9976], ["Ga", 0.8406, 0.6677, 0.9989], ["Ga", 0.8305, 0.1722, 0.0015], ["N", 0.1701, 0.6688, 0.015], ["N", 0.3398, 0.0094, 0.0138], ["N", 0.1624, 0.1628, 0.012], ["N", 0.3332, 0.4999, 0.0142], ["N", 0.5095, 0.8347, 0.0134], ["N", 0.5029, 0.3385, 0.0123], ["N", 0.6706, 0.6697, 0.0106], ["N", 0.8345, 0.012, 0.0177], ["N", 0.6622, 0.1706, 0.0136], ["N", 0.8359, 0.5027, 0.0138], ["N", 0.0009, 0.8356, 0.0139], ["N", 0.9975, 0.3359, 0.0159], ["Ga", 0.1665, 0.6657, 0.0567], ["Ga", 0.3355, 0.0027, 0.0559], ["Ga", 0.1663, 0.1655, 0.0555], ["Ga", 0.3337, 0.5002, 0.0563], ["Ga", 0.5018, 0.8341, 0.0559], ["Ga", 0.5009, 0.3338, 0.0551], ["Ga", 0.667, 0.6667, 0.0552], ["Ga", 0.8333, 0.0018, 0.0582], ["Ga", 0.6657, 0.1674, 0.0556], ["Ga", 0.8333, 0.4996, 0.0558], ["Ga", 0.9996, 0.8332, 0.0563], ["Ga", 0.9991, 0.3335, 0.057], ["N", 0.0, 0.5, 0.0701], ["N", 0.1667, 0.8333, 0.0701], ["N", 0.0, 0.0, 0.0701], ["N", 0.1667, 0.3333, 0.0701], ["N", 0.3333, 0.6667, 0.0701], ["N", 0.3333, 0.1667, 0.0701], ["N", 0.5, 0.5, 0.0701], ["N", 0.6667, 0.8333, 0.0701], ["N", 0.5, 0.0, 0.0701], ["N", 0.6667, 0.3333, 0.0701], ["N", 0.8333, 0.6667, 0.0701], ["N", 0.8333, 0.1667, 0.0701], ["Ga", 0.0, 0.5, 0.1125], ["Ga", 0.1667, 0.8333, 0.1125], ["Ga", 0.0, 0.0, 0.1125], ["Ga", 0.1667, 0.3333, 0.1125], ["Ga", 0.3333, 0.6667, 0.1125], ["Ga", 0.3333, 0.1667, 0.1125], ["Ga", 0.5, 0.5, 0.1125], ["Ga", 0.6667, 0.8333, 0.1125], ["Ga", 0.5, 0.0, 0.1125], ["Ga", 0.6667, 0.3333, 0.1125], ["Ga", 0.8333, 0.6667, 0.1125], ["Ga", 0.8333, 0.1667, 0.1125], ["N", 0.1667, 0.6667, 0.1263], ["N", 0.3333, 1.0, 0.1263], ["N", 0.1667, 0.1667, 0.1263], ["N", 0.3333, 0.5, 0.1263], ["N", 0.5, 0.8333, 0.1263], ["N", 0.5, 0.3333, 0.1263], ["N", 0.6667, 0.6667, 0.1263], ["N", 0.8333, 1.0, 0.1263], ["N", 0.6667, 0.1667, 0.1263], ["N", 0.8333, 0.5, 0.1263], ["N", 0.0, 0.8333, 0.1263], ["N", 1.0, 0.3333, 0.1263], ["Ga", 0.1667, 0.6667, 0.1687], ["Ga", 0.3333, 1.0, 0.1687], ["Ga", 0.1667, 0.1667, 0.1687], ["Ga", 0.3333, 0.5, 0.1687], ["Ga", 0.5, 0.8333, 0.1687], ["Ga", 0.5, 0.3333, 0.1687], ["Ga", 0.6667, 0.6667, 0.1687], ["Ga", 0.8333, 1.0, 0.1687], ["Ga", 0.6667, 0.1667, 0.1687], ["Ga", 0.8333, 0.5, 0.1687], ["Ga", 0.0, 0.8333, 0.1687], ["Ga", 1.0, 0.3333, 0.1687], ["N", 0.0, 0.5, 0.1825], ["N", 0.1667, 0.8333, 0.1825], ["N", 0.0, 0.0, 0.1825], ["N", 0.1667, 0.3333, 0.1825], ["N", 0.3333, 0.6667, 0.1825], ["N", 0.3333, 0.1667, 0.1825], ["N", 0.5, 0.5, 0.1825], ["N", 0.6667, 0.8333, 0.1825], ["N", 0.5, 0.0, 0.1825], ["N", 0.6667, 0.3333, 0.1825], ["N", 0.8333, 0.6667, 0.1825], ["N", 0.8333, 0.1667, 0.1825], ["Ga", 0.0, 0.5, 0.2249], ["Ga", 0.1667, 0.8333, 0.2249], ["Ga", 0.0, 0.0, 0.2249], ["Ga", 0.1667, 0.3333, 0.2249], ["Ga", 0.3333, 0.6667, 0.2249], ["Ga", 0.3333, 0.1667, 0.2249], ["Ga", 0.5, 0.5, 0.2249], ["Ga", 0.6667, 0.8333, 0.2249], ["Ga", 0.5, 0.0, 0.2249], ["Ga", 0.6667, 0.3333, 0.2249], ["Ga", 0.8333, 0.6667, 0.2249], ["Ga", 0.8333, 0.1667, 0.2249], ["N", 0.1667, 0.6667, 0.2388], ["N", 0.3333, 1.0, 0.2388], ["N", 0.1667, 0.1667, 0.2388], ["N", 0.3333, 0.5, 0.2388], ["N", 0.5, 0.8333, 0.2388], ["N", 0.5, 0.3333, 0.2388], ["N", 0.6667, 0.6667, 0.2388], ["N", 0.8333, 1.0, 0.2388], ["N", 0.6667, 0.1667, 0.2388], ["N", 0.8333, 0.5, 0.2388], ["N", 0.0, 0.8333, 0.2388], ["N", 1.0, 0.3333, 0.2388], ["H", 0.3333, 1.0, 0.2609], ["H", 0.1667, 0.1667, 0.2609], ["H", 0.3333, 0.5, 0.2609], ["H", 0.5, 0.8333, 0.2609], ["H", 0.6667, 0.6667, 0.2609], ["H", 0.6667, 0.1667, 0.2609], ["H", 0.8333, 0.5, 0.2609], ["H", 0.0, 0.8333, 0.2609], ["H", 1.0, 0.3333, 0.2609], ["O", 0.052, 0.507, 0.7764], ["Y", 0.3418, 0.6545, 0.7261], ["Al", 0.491, 0.159, 0.663], ["O", 0.3567, 0.6953, 0.6469], ["Al", 0.0923, 0.7523, 0.7105], ["Al", 0.2983, 0.4983, 0.9486], ["O", 0.3107, 0.7745, 0.7625], ["N", 0.3404, 0.4868, 0.8504], ["O", 0.6726, 0.6634, 0.8064], ["Al", 0.0366, 0.7896, 0.9438], ["Y", 0.6499, 0.2039, 0.7433], ["O", 0.4988, 0.1947, 0.8308], ["O", 0.8698, 0.6599, 0.9579], ["O", 0.4785, 0.9932, 0.6496], ["O", 0.3701, 0.0133, 0.9161], ["O", 0.9959, 0.1713, 0.9207], ["O", 0.788, 0.2959, 0.7063], ["Y", 0.7924, 0.6223, 0.7557], ["O", 0.8548, 0.92, 0.9687], ["Al", 0.8559, 0.4774, 0.9386], ["Al", 0.2601, 0.075, 0.9301], ["O", 0.2662, 0.0117, 0.7344], ["Al", 0.5576, 0.5337, 0.7087], ["Al", 0.0889, 0.389, 0.6717], ["O", 0.5002, 0.9699, 0.9604], ["O", 0.0517, 0.8633, 0.6905], ["N", 0.2775, 0.8014, 0.6996], ["Y", 0.1651, 0.2644, 0.8772], ["Y", 0.8167, 0.2466, 0.8754], ["O", 0.6362, 0.49, 0.8494], ["Y", 0.8359, 0.7985, 0.6741], ["O", 0.4751, 0.9433, 0.8456], ["O", 0.565, 0.5411, 0.7464], ["N", 0.2893, 0.4482, 0.9117], ["Al", 0.3791, 0.5868, 0.8844], ["O", 0.3712, 0.2604, 0.7527], ["Al", 0.8938, 0.1407, 0.8226], ["O", 0.1449, 0.3558, 0.9634], ["O", 0.8248, 0.1757, 0.9624], ["O", 0.5589, 0.6961, 0.8937], ["Al", 0.3214, 0.8277, 0.6615], ["O", 0.8167, 0.1459, 0.6464], ["Y", 0.3482, 0.1604, 0.7977], ["Y", 0.2247, 0.4915, 0.8069], ["Al", 0.3846, 0.3479, 0.9237], ["O", 0.822, 0.8609, 0.9116], ["O", 0.837, 0.1565, 0.751], ["Al", 0.3112, 0.7975, 0.8524], ["O", 0.0857, 0.7162, 0.9165], ["O", 0.4626, 0.4921, 0.6466], ["N", 0.8732, 0.9942, 0.8017], ["O", 0.5096, 0.0641, 0.7846], ["O", 0.9902, 0.479, 0.9609], ["O", 0.5634, 0.8391, 0.791], ["O", 0.4637, 0.4992, 0.9577], ["Y", 0.873, 0.4069, 0.8064], ["Al", 0.1595, 0.9951, 0.6636], ["O", 0.1864, 0.8384, 0.9643], ["Al", 0.4817, 0.9026, 0.7701], ["O", 0.5323, 0.9604, 0.7334], ["O", 0.1939, 0.8584, 0.6452], ["O", 0.6192, 0.2482, 0.887], ["O", 0.2949, 0.4891, 0.7606], ["Al", 0.476, 0.4663, 0.8348], ["Al", 0.8793, 0.0241, 0.761], ["O", 0.4119, 0.3942, 0.8011], ["O", 0.0277, 0.7733, 0.7459], ["O", 0.8394, 0.639, 0.6459], ["Al", 0.111, 0.9563, 0.7544], ["Y", 0.7169, 0.9001, 0.878], ["N", 0.2842, 0.1923, 0.9007], ["Y", 0.3725, 0.0974, 0.8703], ["O", 0.2255, 0.1512, 0.8409], ["Al", 0.028, 0.1059, 0.7064], ["O", 0.6428, 0.3038, 0.6481], ["Al", 0.4893, 0.6577, 0.6591], ["O", 0.317, 0.7119, 0.8846], ["Al", 0.7778, 0.6328, 0.8295], ["Al", 0.3274, 0.3155, 0.6642], ["O", 0.5057, 0.6539, 0.6966], ["Al", 0.9333, 0.0004, 0.934], ["Y", 0.8228, 0.4722, 0.6758], ["O", 0.899, 0.6251, 0.8052], ["O", 0.1935, 0.1452, 0.6925], ["Y", 0.0377, 0.9592, 0.8304], ["O", 0.3457, 0.2037, 0.9573], ["O", 0.6526, 0.7931, 0.647], ["O", 0.0218, 0.3176, 0.8188], ["O", 0.8083, 0.5485, 0.906], ["N", 0.3326, 0.1603, 0.6481], ["O", 0.856, 0.9739, 0.6994], ["O", 0.7349, 0.5944, 0.7023], ["Al", 0.9767, 0.2993, 0.9431], ["O", 0.4222, 0.3673, 0.6978], ["O", 0.0089, 0.977, 0.6457], ["Y", 0.6742, 0.6427, 0.9261], ["O", 0.043, 0.0683, 0.7438], ["O", 0.5474, 0.4384, 0.9069], ["O", 0.8748, 0.454, 0.8548], ["O", 0.0033, 0.4613, 0.6505], ["O", 0.3312, 0.6593, 0.9613], ["O", 0.8826, 0.7615, 0.8543], ["Y", 0.7586, 0.0947, 0.6878], ["Al", 0.7097, 0.8234, 0.7915], ["N", 0.4819, 0.1453, 0.7024], ["O", 0.7469, 0.1708, 0.8256], ["Y", 0.3158, 0.8048, 0.9302], ["O", 0.8834, 0.3501, 0.917], ["N", 0.151, 0.9544, 0.7924], ["O", 0.6932, 0.3574, 0.9573], ["O", 0.2157, 0.6718, 0.8256], ["O", 0.1862, 0.3375, 0.649], ["O", 0.7532, 0.4003, 0.7659], ["O", 0.1965, 0.8685, 0.8582], ["Y", 0.9906, 0.3964, 0.733], ["Al", 0.3847, 0.9667, 0.7178], ["O", 0.1797, 0.4939, 0.7017], ["Y", 0.1298, 0.7349, 0.7885], ["Al", 0.5633, 0.0832, 0.8218], ["Al", 0.4112, 0.4273, 0.764], ["O", 0.6861, 0.0473, 0.8993], ["O", 0.9972, 0.2432, 0.6963], ["Y", 0.0035, 0.6658, 0.8739], ["Y", 0.6263, 0.1464, 0.9328], ["Al", 0.6651, 0.4232, 0.8836], ["O", 0.0763, 0.9646, 0.9372], ["Al", 0.3496, 0.192, 0.717], ["O", 0.7854, 0.8326, 0.7569], ["O", 0.98, 0.571, 0.7105], ["O", 0.9193, 0.1045, 0.8591]]}, "definitions": "The barrier for holes is the channel's valence edge less the insulator's, and that for electrons is the insulator's conduction edge less the channel's. By our own rule, the glass's valence edge passes over one filled level for every 20 anions, which in oxides usually puts it 0.2 to 0.7 eV under the highest, and with nitrogen can put it further. Its conduction edge passes over up to as many empty levels that are spread over fewer than ten atoms.", "run_times": ["r²SCAN and HSE06 on the channel's crystal (4 atoms): 11 s on 16 vCPUs (Intel Xeon).", "melt, quench and vibrations of the glass with PET-MAD, 6 runs (114 atoms): 3,074 to 3,183 s each on 4 vCPUs (AMD EPYC).", "r²SCAN relaxation of the glass in the DFT code, 6 runs (114 atoms): 112 to 227 s each on 16 vCPUs (AMD EPYC).", "levels of the glass in the DFT code, once with HSE06 and twice with dielectric-dependent PBE0, 6 runs (114 atoms): 201 to 405 s each on 16 vCPUs (AMD EPYC, Intel Xeon).", "melt and quench of the insulator on the channel with PET-MAD, 10 runs (298 atoms): 1,437 to 3,565 s each on 16 vCPUs (AMD EPYC).", "r²SCAN relaxation of the stack in the DFT code, 10 runs (388 atoms): 409 to 1,476 s each on 16 vCPUs (AMD EPYC, Intel Xeon)."]}